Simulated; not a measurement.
{"formula": "MgZrGe", "space_group": "Pnma", "property": "orbital make-up of the electronic states", "method": {"name": "r²SCAN, with Löwdin's projections of the states", "program": "our DFT code", "known_error": "In our tests on 61 crystals, our DFT code and VASP agreed within 0.05 eV on a centre and 1 point on a share nine times in ten, but another choice of orbitals often changes a share by 10 to 60% of itself, and typically moves a centre by 0.1 eV, or by 0.3 for an early metal's d and 0.7 for a metal's p."}, "notes": ["Our DFT code projects the states on free atoms' orbitals, made orthogonal by Löwdin's method, and our own script averages over energy, so counts and shares are approximate.", "A shell's centre is the mean energy of the middle 80% of its filled states, over all its element's atoms, and its marks are the means around their 10% and 90% points. Its count includes its share of the bonds, so a formally empty shell has one too.", "Energies are from the Fermi level, and states are counted down to −17 eV. A shell may have gaps between its marks, so its centre is a mean and needn't be a level. Weight in a distant band can pull a mark far out, and the centre too.", "Densities of states are of both spins, and are converged to about 5%, except beside narrow peaks and in dips. Those at the Fermi level are averaged over about 0.1 eV, so beside a steep edge they take in its tail.", "The rest of the states lies in shells that aren't named, such as most elements' outer s, or in no orbital, as between the atoms. Most metals' empty p shells aren't projected on, so their neighbours' counts and shares take in part of that weight."], "values": {"filled_shells": {"Zr 4d": {"electrons_per_atom": 3.3, "centre_eV": -1.95, "lower_mark_eV": -5.6, "upper_mark_eV": -0.5}, "Ge 4s": {"electrons_per_atom": 1.5, "centre_eV": -9.36, "lower_mark_eV": -10.1, "upper_mark_eV": -6.6}, "Ge 4p": {"electrons_per_atom": 3.6, "centre_eV": -3.15, "lower_mark_eV": -5.1, "upper_mark_eV": -1.6}}, "states_at_the_fermi_level_per_eV_per_atom": 0.36, "mean_states_per_eV_per_atom_in_ranges_from_the_fermi_level": {"−1.5 to 0 eV": 0.47, "−0.3 to 0 eV": 0.25, "0 to 0.3 eV": 0.51, "0 to 1.5 eV": 0.48}, "shares_at_the_fermi_level_percent": {"Zr 4d": 72, "Ge 4p": 14, "Ge 4s": 1, "the rest": 14}, "states_at_the_fermi_level_per_eV_per_atom_of_its_element": {"Zr 4d": 0.77, "Ge 4s": 0.01, "Ge 4p": 0.15}}, "structure": {"cell": {"a": 6.899, "b": 3.934, "c": 8.377}, "sites": [["Mg", "4c", 0.1449, 0.25, 0.0599], ["Zr", "4c", 0.0324, 0.25, 0.6636], ["Ge", "4c", 0.2594, 0.25, 0.36]], "relaxed_in": "r²SCAN", "starting_structure": "a calculated one from the Alexandria database"}, "ground_state": {"method": "r²SCAN", "program": "our DFT code", "energy_above_hull_meV_per_atom": 59, "magnetic_order": "none"}, "notes_on_the_results": {"notes": ["Within 1.5 eV of the Fermi level the density of states, per eV and atom and averaged over about 0.1 eV, is highest (0.74) at −0.90 eV. It stays above half of that from −1.33 to −0.38 eV. Within 1.5 eV of the Fermi level it is lowest (0.16) at the lower end of that range."]}, "run_times": {"this_property": ["Our DFT code, r²SCAN single point with density of states (12 atoms, 225 k-points, 1,360-point k-mesh for the density of states): 49 s on 16 vCPUs (Intel Xeon)."]}}